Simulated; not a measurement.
{"formula": "Te4O9", "space_group": "R-3", "property": "relaxed structure and formation energy", "method": {"name": "r²SCAN+rVV10", "program": "our DFT code", "known_error": "On layered crystals in our tests, it missed measured formation enthalpies by 0.08 eV per atom and volumes by 1.9% on average. Its competing phases and elements may have used one too. Put on one zero, their energies agreed within 0.13 meV per atom in nine of ten, but about one magnetic run in fifty ended in another state."}, "notes": ["A learned potential took the relaxation's first steps, and DFT finished it. No distortion of lower symmetry was looked for, except any that an order of spins or orbitals brings, so the crystal may be unstable against one.", "The values with spin–orbit coupling rest on a further run, with no atom moved. All the others leave it out. In our tests on six compounds, our DFT code and VASP differed by 0.01 eV per atom on average in the coupling's effect on the formation energy.", "The hull is built from a list of measured and predicted phases of these elements, in the same method. Most of those were relaxed by a learned potential and then loosely by DFT, which in a few left the potential's cell as it was.", "A label such as Te1 counts that element's sites, in the structure's order.", "The formation energy is relative to trigonal Te and O₂ molecules.", "Our list of phases has no other structure of this formula, so none was compared.", "The gap in r²SCAN+rVV10 is typically 20 to 30% too narrow, by our tests."], "values": {"formation_energy_eV_per_atom": -1.097, "energy_above_hull_meV_per_atom": 0, "cohesive_energy_eV_per_atom": 3.84, "band_gap_eV": 2.81, "gap_is_direct": false, "least_direct_gap_eV": 2.98, "density_g_per_cm3": 5.98, "volume_Å3_per_atom": 13.97, "magnetic_order": "none", "formation_energy_with_spin_orbit_eV_per_atom": -1.078, "band_gap_with_spin_orbit_eV": 2.8, "least_direct_gap_with_spin_orbit_eV": 2.96, "dimensions_of_bonding": 2, "is_polar": false, "nearest_neighbours_Å": {"Te–O": 1.9}, "neighbours": {"Te1": "6 O (3 at 1.90 and 3 at 1.95 Å) [TeO₆ octahedron, angles 87 to 95°]", "Te2": "4 O at 1.90 to 2.12 Å", "O1": "2 Te at 1.90 and 2.03 Å (139° apart)", "O2": "2 Te at 1.90 and 2.12 Å (119° apart)", "O3": "2 Te at 1.92 and 1.95 Å (135° apart)"}, "lowest_mixture_of_other_formulas": [{"formula": "Te2O5", "space_group": "P2_1", "share_of_atoms": 0.538, "formation_energy_eV_per_atom": -1.065, "structure_is_from": "the Materials Project"}, {"formula": "TeO2", "space_group": "P4_32_12", "share_of_atoms": 0.462, "formation_energy_eV_per_atom": -1.121, "structure_is_from": "the Materials Project"}], "energy_above_that_mixture_meV_per_atom": -6}, "measured": ["Measured at an unlisted temperature: a = 9.320 Å and c = 14.486 Å (Lindqvist et al., Acta Crystallographica B 31, 1255, 1975; COD 2106553). The relaxed volume is the same. In the measured cell, the relaxed fractional coordinates put every atom within 0.02 Å of its measured place.", "Measured: density 5.9 g/cm³ (single crystal).", "Measured: volume 13.97 Å³/atom (diffraction)."], "structure": {"cell": {"a": 9.327, "c": 14.464}, "sites": [["Te", "6c", 0, 0, 0.1817], ["Te", "18f", 0.0214, 0.2847, 0.5808], ["O", "18f", 0.0187, 0.1735, 0.2593], ["O", "18f", 0.0303, 0.7713, 0.5461], ["O", "18f", 0.0328, 0.1795, 0.9004]], "relaxed_in": "r²SCAN+rVV10", "before_relaxation": {"source": "a measured one from the Crystallography Open Database", "space_group": "R-3", "cell": {"a": 9.32, "c": 14.486}, "sites": [["Te", "6c", 0, 0, 0.1819], ["Te", "18f", 0.021, 0.2854, 0.5798], ["O", "18f", 0.018, 0.1732, 0.2595], ["O", "18f", 0.0282, 0.7701, 0.5457], ["O", "18f", 0.0317, 0.1791, 0.9]]}}, "notes_on_the_results": {"notes": ["Through its 6 O, Te1 shares corners with 6 Te (Te–O–Te 135 to 139°). Through its 4 O, Te2 shares corners with 4 Te (Te–O–Te 119 to 139°).", "The strongest bonds, judged by their lengths, form layers, and the shortest contact between those is O–O at 2.94 Å.", "The relaxed crystal is itself among the listed phases, one from the Materials Project, and the Materials Project or the COD lists a sample in its space group.", "No moments survive from a start with parallel spins.", "The band gap is indirect, from the zone-boundary point k = (0, 0.5, 1) to the zone-boundary point k = (0, 0, 1.5). The least direct gap lies at a point near k = (0.08, 0.03, 1.5). Here k is in the reciprocal axes of the conventional cell."]}, "run_times": {"relaxation_and_ground_state": ["Our DFT code, r²SCAN+rVV10 single point, 2 runs (26 atoms): 13 s (3×3×3 k-mesh) and 16 s (32 k-points, spin-polarised) on 4 vCPUs.", "Our DFT code, r²SCAN+rVV10 relaxation (26 atoms, 32 k-points, 10 steps): 33 s on 4 vCPUs (Intel Xeon 6975P-C).", "Our DFT code, r²SCAN+rVV10 relaxation (26 atoms, 5×5×5 k-mesh, 2 steps): 7 s on 16 vCPUs (AMD EPYC).", "Our DFT code, r²SCAN+rVV10 single point with band energies (26 atoms, 32 k-points, bands at 48 k-points): 9 s on 16 vCPUs (AMD EPYC).", "Our DFT code, r²SCAN+rVV10 single point with band energies, 2 runs (26 atoms, 32 k-points): 12 s (bands at 15 k-points) and 21 s (bands at 25 k-points) on 4 vCPUs (Intel Xeon).", "Our DFT code, r²SCAN+rVV10+SOC single point with band energies (26 atoms, 3×3×3 k-mesh, bands at 11 k-points): 3 s on one H100 GPU.", "Together these used 11 vCPU-minutes and 3 s of an H100."]}}